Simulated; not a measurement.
{"formula": "Bi3Mg2Sb3O14", "space_group": "R-3m", "property": "Mössbauer parameters", "of": {"nucleus": "121Sb"}, "method": {"name": "r²SCAN", "program": "dft", "known_error": "In our tests its isomer shifts missed 16 measured ones by 0.5 mm/s on average, and its quadrupole couplings missed 83 measured ones of various elements, three of them Sb's, by 10% in the median."}, "notes": ["The parameters are for atoms at rest. Velocities are for the γ ray of 37.13 keV. The coupling is eQVzz, for the ground level's tabulated quadrupole moment Q of −543 mb (Stone, IAEA, INDC(NDS)-0833, 2021).", "The isomer shift is against InSb, from the density at the nucleus by a straight line that is fitted to the measured shifts of 16 sites. In our tests that line put InSb itself at +0.47 mm/s, and not at zero. How well it ranks similar crystals hasn't been tested.", "Spin–orbit coupling is left out, which can move the gradients at and beside Bi and Sb. In our tests it moved some heavy elements' by next to nothing, and Bi's in Bi₂Se₃ by over half.", "The remaining notes are on the crystal's structure and ground state.", "With spin–orbit coupling a gap in r²SCAN is usually too narrow, so it needn't be nearer the real one than the gap without."], "structure": {"cell": {"a": 7.404, "c": 17.713}, "sites": [["Bi", "9d", 0.5, 0, 0.5], ["Mg", "3a", 0, 0, 0], ["Mg", "3b", 0, 0, 0.5], ["Sb", "9e", 0.5, 0, 0], ["O", "6c", 0, 0, 0.1113], ["O", "18h", 0.1345, 0.8655, 0.6866], ["O", "18h", 0.1426, 0.8574, 0.4419]], "relaxed_in": "r²SCAN", "starting_structure": "a guess, made by putting other elements into another crystal's structure, and relaxing or resizing it with learned potentials"}, "values": {"sites": {"Sb": {"isomer_shift_mm_per_s": 8.19, "quadrupole_coupling_mm_per_s": 5.95, "Vzz_1e21_V_per_m2": -13.6, "asymmetry": 0.17, "Vzz_axis": "towards a neighbouring O"}}}, "ground_state": {"method": "r²SCAN", "program": "dft", "energy_above_hull_meV_per_atom": 7, "magnetic_order": "none"}, "notes_on_the_results": {"notes": ["By Löwdin's projections, Sb's valence shell holds 0.99 s and 1.78 p electrons, of which the p orbital along the axis of Vzz holds 0.60 electrons, and the two across it 0.59 each on average. These counts move charge from anions to cations, so they compare only between sites with like neighbours, and to about 0.03 electron. In our tests an imbalance of under 0.2 electron followed the gradient poorly. In a few test crystals an s electron was worth about −19 mm/s of shift, and a p electron +1.", "The remaining notes are on the crystal's structure and ground state.", "Without spin–orbit coupling, a wide gap in r²SCAN of an oxide of Bi is typically within about 10% of the measured edge of absorption."]}, "run_times": {"this_property": ["r²SCAN single point with electric field gradients (22 atoms, 5×5×5 k-mesh): 10 s on 4 vCPUs (AMD EPYC).", "r²SCAN single point (22 atoms, 5×5×5 k-mesh): 20 s on 4 vCPUs (AMD EPYC).", "Together these used 2.0 vCPU-minutes."]}}